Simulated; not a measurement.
{"formula": "SrPtZn2", "space_group": "Cmcm", "property": "orbital make-up of the electronic states", "method": {"name": "r²SCAN, with Löwdin's projections of the states", "program": "our DFT code", "known_error": "In our tests on 61 crystals, our DFT code and VASP agreed within 0.05 eV on a centre and 1 point on a share nine times in ten, but another choice of orbitals often changes a share by 10 to 60% of itself, and typically moves a centre by 0.1 eV, or by 0.3 for an early metal's d and 0.7 for a metal's p."}, "notes": ["Our DFT code projects the states on free atoms' orbitals, made orthogonal by Löwdin's method, and our own script averages over energy, so counts and shares are approximate.", "A shell's centre is the mean energy of the middle 80% of its filled states, over all its element's atoms, and its marks are the means around their 10% and 90% points. Its count includes its share of the bonds, so a formally empty shell has one too.", "In our tests against measurement (in arXiv:1505.05245 and arXiv:2007.11150), r²SCAN put the d states of Zn and Cd 1.6 to 3.2 eV too high.", "Energies are from the Fermi level, and states are counted down to −12 eV, or −17 for Zn 3d. A shell may have gaps between its marks, so its centre is a mean and needn't be a level. Weight in a distant band can pull a mark far out, and the centre too.", "Densities of states are of both spins, and are converged to about 5%, except beside narrow peaks and in dips. Those at the Fermi level are averaged over about 0.1 eV, so beside a steep edge they take in its tail.", "The empty d shell of Sr is projected on for the shares, and not for the counts.", "The d shell of Sr is wide enough to take in part of the neighbours' states, so its weight at the Fermi level can be too high.", "These states are calculated without spin–orbit coupling, which would split Pt 5d."], "caution": "Some of these results are doubtful; see the notes after them.", "structure": {"cell": {"a": 4.181, "b": 11.028, "c": 7.486}, "sites": [["Sr", "4c", 0, 0.0544, 0.25], ["Pt", "4c", 0, 0.7766, 0.25], ["Zn", "8f", 0, 0.3274, 0.0613]], "relaxed_in": "r²SCAN", "starting_structure": "a calculated one from the Open Quantum Materials Database"}, "values": {"filled_shells": {"Pt 5d": {"electrons_per_atom": 9.5, "centre_eV": -3.35, "lower_mark_eV": -5.2, "upper_mark_eV": -2.3}, "Zn 3d": {"electrons_per_atom": 10.0, "centre_eV": -7.36, "lower_mark_eV": -7.7, "upper_mark_eV": -6.9}}, "states_at_the_fermi_level_per_eV_per_atom": 0.47, "mean_states_per_eV_per_atom_in_ranges_from_the_fermi_level": {"−1.5 to 0 eV": 0.36, "−0.3 to 0 eV": 0.37, "0 to 0.3 eV": 0.51, "0 to 1.5 eV": 0.46}, "shares_at_the_fermi_level_percent": {"Sr 4d": 34, "Pt 5d": 10, "Zn 3d": 1, "the rest": 56}, "states_at_the_fermi_level_per_eV_per_atom_of_its_element": {"Sr 4d": 0.63, "Pt 5d": 0.18, "Zn 3d": 0.008}}, "ground_state": {"method": "r²SCAN", "program": "our DFT code", "energy_above_hull_meV_per_atom": 12, "magnetic_order": "none"}, "notes_on_the_results": {"notes": ["Within 1.5 eV of the Fermi level the density of states, per eV and atom and averaged over about 0.1 eV, is highest (0.53) at +0.10 eV. Within 1.5 eV of the Fermi level it is lowest (0.21) at the lower end of that range.", "The rest of the states lies in shells that aren't named, such as most elements' outer s, or in no orbital, as between the atoms. At the Fermi level it is so large that the named shells are a poor description. Most metals' empty p shells aren't projected on, so their neighbours' counts and shares take in part of that weight.", "The remaining notes are on the crystal's structure and ground state.", "The crystal lies 12 meV per atom above another structure of this formula, one built by analogy with a form of CaPtZn₂, in space group Pnma."]}, "run_times": {"this_property": ["Our DFT code, r²SCAN single point with density of states, 2 runs (8 atoms, 405 k-points, 2,601-point k-mesh for the density of states): 43 s each on 16 vCPUs (Intel Xeon).", "Of these, the runs added for the analysis of the shells (methods run: r²SCAN) used 11 vCPU-minutes.", "Of these, the runs added for the analysis of the Fermi level (methods run: r²SCAN) used 11 vCPU-minutes.", "A calculation may also rest on runs that weren't added for it."]}}